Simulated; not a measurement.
{"formula": "PdAg2Zn3", "space_group": "P4/mmm", "property": "optical response and colour of a metal", "method": {"name": "r²SCAN", "program": "dft", "known_error": "In our tests on 21 metals, its reflectance near 633 nm missed the measured one by 4 percentage points in the median, but by 19 to 28 in copper, TiN and AuAl₂, and in an earlier test by 38 in VN."}, "notes": ["The spectrum is that of independent particles, without local fields or spin–orbit coupling. The free electrons' damping isn't calculated, but taken as 0.1 eV. The transitions between bands are smeared by 0.1 eV, and their lifetimes, which would smooth peaks and dips, are left out.", "A reflectance is a flat surface's at normal incidence, and the colour is that of its mirror reflection in daylight. They and ε are means over polarisations. The film is free-standing and has that mean ε, and the sunlight is AM1.5G. The sphere is far smaller than the wavelength, and a value for a range is a mean over photon energy.", "r²SCAN puts the filled d bands of Ag too high, so any transitions from them begin too low, in a true metal by some tenths of an eV.", "The lowest plasmon is taken as the first energy at which ε₁ rises through zero with an ε₂ under 2, or under 5 if that zero is sharp."], "values": {"unscreened_plasma_energy_of_free_electrons_eV": 8.45, "least_unscreened_plasma_energy_over_polarisations_eV": 7.95, "polarisation_of_plasmon_and_onset": "none, as they are those of the mean ε", "lowest_plasmon_eV": null, "interband_onset_eV": null, "reflectance_percent": {"450 nm": 43, "550 nm": 85, "633 nm": 92, "650 nm": 93}, "permittivity_at_633_nm": {"ε1": -16, "ε2": 2.8}, "interband_ε2": {"0.5 eV": 58, "0.75 eV": 29, "1 eV": 11, "1.25 eV": 6.6, "1.5 eV": 3.7, "2 eV": 1.8, "3 eV": 7.0, "5 eV": 4.4}, "plasmonic_quality_−ε1/ε2_at_633_nm": 5.7, "colour_CIELAB": {"L*": 92, "a*": -2, "b*": 33, "C*": 33}, "sunlight_absorbed_by_an_opaque_piece_percent": 17, "daylight_through_a_10_nm_film_percent": 58, "width_of_hyperbolic_range_eV": 0.0, "absorption_of_a_small_sphere_in_water_um2_per_um3": {"400 to 700 nm": 33, "700 to 1350 nm": 0.81}, "mean_interband_ε2_from_800_to_2500_nm": 19}, "structure": {"cell": {"a": 3.047, "c": 9.703}, "sites": [["Pd", "1a", 0, 0, 0], ["Ag", "2g", 0, 0, 0.3262], ["Zn", "1d", 0.5, 0.5, 0.5], ["Zn", "2h", 0.5, 0.5, 0.1526]], "relaxed_in": "r²SCAN", "starting_structure": "a calculated one from the Alexandria database"}, "ground_state": {"method": "r²SCAN", "program": "dft", "energy_above_hull_meV_per_atom": 37, "magnetic_order": "none"}, "notes_on_the_results": {"notes": ["The free electrons' plasma energy is 8.45 eV (8.7 across c and 7.9 along c). The mean ε₁ first rises through zero at 7.51 eV, but with an ε₂ of 2.8 that is too damped to count as a plasmon. With such a loss a zero counts only if its width is under a fifth of its energy, and this one's width is 7.29 eV. The mean ε has no plasmon up to 24 eV.", "Up to 8 eV, the mean ε₂ of the transitions between bands has a local peak of 8.1 at 3.6 eV. It is already over 1 at 0.3 eV, the lowest energy that is looked at, so no onset is given.", "Between 0.5 and 5 eV, a small sphere of it in water absorbs with its most prominent peak at 2.48 eV, where its cross-section for each volume is 72 μm² per μm³ and ε is −4.2 + 3.5i for the polarisation that absorbs most. By 5 eV that cross-section has risen further, to 101. The sphere's plasmon needs ε₁ near −3.5 and a small ε₂.", "From 7.28 eV to 7.64 eV, ε₁ is negative for one polarisation and positive for another. But to count as hyperbolic it has to be larger in size than ε₂ in both, and no such range is 0.05 eV wide. Within that stretch it comes nearest at 7.44 eV, where ε is −0.15 + 2.9i across c and 0.13 + 2.6i along c."]}, "run_times": {"this_property": ["r²SCAN single point with independent-particle optics (6 atoms, 600 k-points, 300-point k-mesh for the optics, 82 bands, k·p interpolation between the k-points): 45 s on 4 vCPUs (AMD EPYC)."]}}